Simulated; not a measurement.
{"formula": "BaSr2Ga", "space_group": "Cmcm", "property": "magnetic ground state among collinear orders", "method": {"name": "r²SCAN", "program": "dft", "known_error": "On metals with no moment on V to Ni or in an f shell in our tests, it told rightly whether a magnet has a net moment or is an antiferromagnet in 4 of 7, gave moments to 7 of 18 that have no magnetic order, and made weak magnets' moments several times too large. Its competing phases and elements may have used any of our builds. Put on one zero, their energies agreed within 0.13 meV per atom in nine of ten, but about one magnetic run in fifty ended in another state."}, "notes": ["The moments are spins alone, and a site's is that within a sphere whose radius is about 0.4 of its atom's shortest bond.", "The polarisation is averaged over about 0.1 eV."], "caution": "Some of these results are doubtful; see the notes after them.", "structure": {"cell": {"a": 5.71, "b": 13.974, "c": 8.708}, "sites": [["Ba", "4c", 0, 0.0499, 0.25], ["Sr", "8f", 0, 0.3377, 0.0379], ["Ga", "4c", 0, 0.8074, 0.25]], "relaxed_in": "r²SCAN", "starting_structure": "a calculated one from the Alexandria database"}, "values": {"magnetic_order": "ferromagnetic", "kind_of_order_is_decided_in_this_method": false, "net_moment_μB_per_formula_unit": 0.97, "magnetisation_T": 0.065, "site_moments_μB": {"Ba": 0.09, "Sr": 0.05}, "spin_polarisation_at_fermi_level_percent": 29}, "ground_state": {"method": "r²SCAN", "program": "dft", "energy_above_hull_meV_per_atom": 29}, "notes_on_the_results": {"notes": ["By their coarse meshes of k-points, the list's energies can be several meV off.", "The magnetic order is undecided, since a rougher run with opposed spins, which are slight within the atomic spheres, ended near or below parallel spins and wasn't followed up. The values are for the lowest of the other states. DFT often gives a metal weak moments that the real one lacks, so this one's may not be real.", "No state is clearly lower than this one, of those found from seven collinear starts. The list's distances and energies, per Ba or Sr atom, are from rougher runs with fewer k-points, on the structure relaxed from parallel spins. With the two compared states relaxed and with the full k-points, the best other state lies 28 meV per Ba or Sr atom higher. Most of the moment lies outside the spheres of the atoms that count as magnetic, so these energies aren't couplings between those atoms' spins. One rougher run, whose opposed spins are slight within the atomic spheres, ended 0.1 meV per Ba or Sr atom above parallel spins, and isn't counted among the other states. So parallel spins may lead by less or not at all."]}}